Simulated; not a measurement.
{"formula": "Tm2YbS4", "space_group": "Pnma", "property": "orbital make-up of the electronic states", "method": {"name": "r²SCAN, with Löwdin's projections of the states", "program": "our DFT code", "known_error": "In our tests on 61 crystals, our DFT code and VASP agreed within 0.05 eV on a centre and 1 point on a share nine times in ten, but another choice of orbitals often changes a share by 10 to 60% of itself, and typically moves a centre by 0.1 eV, or by 0.3 for an early metal's d and 0.7 for a metal's p."}, "notes": ["Our DFT code projects the states on free atoms' orbitals, made orthogonal by Löwdin's method, and our own script averages over energy, so counts and shares are approximate.", "A shell's centre is the mean energy of the middle 80% of its filled states, over all its element's atoms, and its marks are the means around their 10% and 90% points. Its count includes its share of the bonds, so a formally empty shell has one too.", "Energies are from the Fermi level, and states are counted down to −12 eV, or −17 for Tm 5d, Yb 5d and S 3p. A shell may have gaps between its marks, so its centre is a mean and needn't be a level. Weight in a distant band can pull a mark far out, and the centre too.", "Densities of states are of both spins, and are converged to about 5%, except beside narrow peaks and in dips. Those at the Fermi level are averaged over about 0.1 eV, so beside a steep edge they take in its tail.", "Most metals' empty p shells aren't projected on, so their neighbours' counts and shares take in part of that weight.", "The d shells of Tm and Yb are wide enough to take in part of the neighbours' states, so their weight in the filled states and at the Fermi level can be too high.", "These states are calculated without spin–orbit coupling, which would split Yb 4f.", "The remaining notes are on the crystal's structure and ground state.", "Tm is calculated as trivalent, with its 4f electrons held in the core, so their moment and levels are left out. Its PAW file is pslibrary's, regenerated with an added f projector that was set by agreement with VASP.", "r²SCAN binds trivalent Yb too weakly, by about 0.6 eV for each Yb atom beyond its usual error, and divalent YbCl₂ by 0.4, in our tests against measurement.", "The ground state's values with spin–orbit coupling are our DFT code's without it, plus the changes that VASP finds in r²SCAN, since our DFT code can't add it with our PAW files that hold 4f electrons in the core."], "caution": "The crystal's structure or ground state is in some doubt; see the notes after the results.", "structure": {"cell": {"a": 12.743, "b": 3.817, "c": 12.891}, "sites": [["Tm", "4c", 0.1083, 0.25, 0.0813], ["Tm", "4c", 0.1465, 0.25, 0.7017], ["Yb", "4c", 0.3692, 0.25, 0.9163], ["S", "4c", 0.0331, 0.25, 0.8811], ["S", "4c", 0.2164, 0.25, 0.2632], ["S", "4c", 0.2555, 0.25, 0.5237], ["S", "4c", 0.4714, 0.25, 0.1161]], "relaxed_in": "r²SCAN", "starting_structure": "a calculated one from the Materials Project"}, "values": {"filled_shells": {"Tm 5d": {"electrons_per_atom": 1.8, "centre_eV": null, "lower_mark_eV": null, "upper_mark_eV": -2.9}, "Yb 5d": {"electrons_per_atom": 1.6, "centre_eV": null, "lower_mark_eV": null, "upper_mark_eV": -3.0}, "Yb 4f": {"electrons_per_atom": 13.8, "centre_eV": -0.18, "lower_mark_eV": -0.3, "upper_mark_eV": -0.1}, "S 3p": {"electrons_per_atom": 4.7, "centre_eV": -4.19, "lower_mark_eV": -5.6, "upper_mark_eV": -3.0}}, "states_at_the_fermi_level_per_eV_per_atom": null, "mean_states_per_eV_per_atom_in_ranges_from_the_fermi_level": {"−1.5 to 0 eV": 1.33, "−0.3 to 0 eV": 6.58, "0 to 0.3 eV": 0.074, "0 to 1.5 eV": 0.27}, "shares_at_the_fermi_level_percent": {"Yb 4f": 97, "Tm 5d": 1, "S 3p": 1, "Yb 5d": 1}, "states_at_the_fermi_level_per_eV_per_atom_of_its_element": null}, "ground_state": {"method": "r²SCAN", "program": "our DFT code", "energy_above_hull_meV_per_atom": 0, "magnetic_order_without_the_4f_moments_of_Tm": "ferromagnetic", "kind_of_order_is_decided_in_this_method": false}, "notes_on_the_results": {"notes": ["Part of Tm 5d lies far down, among the s bands, which pull its lower mark down to −13.9 eV, and can pull its centre too, which comes out at −5.55 eV, so neither is given as a value.", "Part of Yb 5d lies far down, among the s bands, which pull its lower mark down to −14.0 eV, and can pull its centre too, which comes out at −6.83 eV, so neither is given as a value.", "No value is given for the states at the Fermi level, since the states vary too steeply with energy there for an average to describe them.", "Within 1.5 eV of the Fermi level the density of states, per eV and atom and averaged over about 0.1 eV, is highest (8.26) at −0.20 eV. It stays above half of that from −0.28 to −0.08 eV. Unaveraged, it is under 0.002, as in a gap or a very light band, from about −2.14 to −0.44 eV.", "The remaining notes are on the crystal's structure and ground state.", "The magnetic order is undecided, since no order with opposed spins was tried. DFT often gives a metal weak moments, outside its 4f shells, that the real one lacks, so this one's may not be real. In the real crystal, ordered 4f spins can induce such weak moments, and set their order.", "r²SCAN puts ytterbium's filled 4f states too high, which often closes a gap, and then makes its magnetic order unreliable. In that functional the crystal's electrons nearly fill whole bands, so the real one may well be a semiconductor.", "The moments vanish in a run with spin–orbit coupling, so the magnetic order that is given may exist only without it.", "Its moment on Yb probably comes from its 4f states lying too high, since divalent Yb has none."]}, "run_times": {"this_property": ["Our DFT code, r²SCAN single point with density of states (28 atoms, 81 k-points, 510-point k-mesh for the density of states, spin-polarised): 5.3 min on 16 vCPUs (AMD EPYC)."]}}